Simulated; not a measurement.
{"material": "amorphous Tm₀.₈Ti₀.₂O₁.₆ on GaN", "family": "amorphous insulators on GaN and silicon carbide", "design": {"channel": "GaN", "host": "Tm", "guest": "Ti", "share": 0.2, "nitrogen": 0}, "what": "one periodic stack of amorphous Tm₀.₈Ti₀.₂O₁.₆ and GaN(0001), with two interfaces", "formula": "Ga120Ti8Tm32H18N120O73", "method": "Quenched from the melt with the learned potential PET-MAD, and partly relaxed in r²SCAN (our DFT code) with the channel's inner planes held. The barriers use this stack's line-up, HSE06 edges for the channel, and dielectric-dependent PBE0 edges for the vibrating glass. The channel is two mirrored halves, whose backs are capped with hydrogen and face each other across a gap.", "check_against_measurements": {"summary": "Barriers for holes were compared with 18 photoemission values from three groups, mostly of simple oxides on GaN. A change of insulator within one group's values was 0.63 eV off, against 1.03 eV for predicting no change, but among the metal oxides alone it was hardly better than predicting no change. Barriers for electrons failed the same check (1.6 eV off, no better than no change), and oxynitrides, the interface's own dipole and the other properties are unchecked.", "properties": {"barrier for holes": {"bar": "missed, with an error in a change of 0.63 eV, where 0.5 was allowed and predicting no change gives 1.03", "least_change_taken_as_resolved": "0.65 eV"}}, "failed": {"barrier for electrons": "an error in a change of 1.63 eV, against a bar of 0.50 and 1.60 for predicting no change"}}, "known_limit": "Against 12 measured cases on GaN and SiC, ten of this method's conduction edges were within about 0.8 eV, as often high as low. MgO's was about 3 eV too low, and that of an oxide of Al and Ti 1.5 eV too high. So a change in the barrier for electrons between insulators was no better than predicting none. Where our DFT code holds a lanthanide's 4f shell in the core, it uses pslibrary's PAW files with an added f projector. That projector was set by agreement with VASP, so a repeat in VASP isn't wholly independent.", "caveats": ["The learned potential treated Tm as Lu. DFT has Tm with its 4f shell in the core, so the edges leave out any 4f levels.", "By our own rule, a cell is partly crystallised if its cations' strongest Bragg peak is over half a perfect crystal's. Glassy ones have 0.15 to 0.4 of it, and some lie between.", "The hybrid's gaps of these glasses can miss those of real films by about 2 eV either way. Silica's is 9.9 eV against a measured 8.9 (Afanas'ev and Stesmans, 2000), and MgO's barriers on GaN are 2.3 eV for holes and 0.1 for electrons, against a measured 1.2 and 2.8 (Supardan and colleagues, 2019)."], "quench_ps": 13.8, "partly_crystallised": false, "strongest_bragg_peak_of_the_cations": 0.373, "barriers_ev": {"electrons": 0.833, "holes": 1.612}, "r2scan_gap_at_one_k_point_ev": 2.332, "largest_force_left_ev_angstrom": 0.108, "structure_from_learned_potential": {"lattice_angstrom": [[9.567, 5.524, 0.0], [-9.567, 5.524, 0.0], [0.0, 0.0, 44.965]], "sites_fractional": [["Ga", 0.0002, 0.4995, 0.6245], ["Ga", 0.1583, 0.8302, 0.622], ["Ga", 0.9967, 0.9988, 0.6236], ["Ga", 0.1659, 0.3354, 0.6221], ["Ga", 0.3348, 0.6699, 0.622], ["Ga", 0.3327, 0.1658, 0.624], ["Ga", 0.4932, 0.4977, 0.626], ["Ga", 0.6661, 0.831, 0.623], ["Ga", 0.4994, 0.0028, 0.6224], ["Ga", 0.6643, 0.3327, 0.6266], ["Ga", 0.8281, 0.6648, 0.6251], ["Ga", 0.8313, 0.1656, 0.6235], ["N", 0.1639, 0.6651, 0.609], ["N", 0.3295, 0.9976, 0.6096], ["N", 0.1656, 0.1658, 0.6098], ["N", 0.3325, 0.5019, 0.6089], ["N", 0.5022, 0.8372, 0.6091], ["N", 0.4994, 0.3327, 0.6106], ["N", 0.6623, 0.6625, 0.61], ["N", 0.8321, 0.0004, 0.6092], ["N", 0.6653, 0.1695, 0.6098], ["N", 0.8315, 0.499, 0.6114], ["N", 0.9923, 0.8307, 0.6093], ["N", 0.9971, 0.3328, 0.6095], ["Ga", 0.166, 0.6659, 0.5659], ["Ga", 0.3329, 1.0, 0.566], ["Ga", 0.1667, 0.1663, 0.5663], ["Ga", 0.3341, 0.5003, 0.5659], ["Ga", 0.5007, 0.834, 0.5658], ["Ga", 0.5006, 0.3337, 0.567], ["Ga", 0.666, 0.6655, 0.5666], ["Ga", 0.8333, 0.0002, 0.5661], ["Ga", 0.6668, 0.1679, 0.5663], ["Ga", 0.8328, 0.4997, 0.5671], ["Ga", 0.9982, 0.8327, 0.566], ["Ga", 0.9995, 0.3334, 0.5661], ["N", 0.0, 0.5, 0.552], ["N", 0.1667, 0.8333, 0.552], ["N", 0.0, 0.0, 0.552], ["N", 0.1667, 0.3333, 0.552], ["N", 0.3333, 0.6667, 0.552], ["N", 0.3333, 0.1667, 0.552], ["N", 0.5, 0.5, 0.552], ["N", 0.6667, 0.8333, 0.552], ["N", 0.5, 0.0, 0.552], ["N", 0.6667, 0.3333, 0.552], ["N", 0.8333, 0.6667, 0.552], ["N", 0.8333, 0.1667, 0.552], ["Ga", 0.0, 0.5, 0.5085], ["Ga", 0.1667, 0.8333, 0.5085], ["Ga", 0.0, 0.0, 0.5085], ["Ga", 0.1667, 0.3333, 0.5085], ["Ga", 0.3333, 0.6667, 0.5085], ["Ga", 0.3333, 0.1667, 0.5085], ["Ga", 0.5, 0.5, 0.5085], ["Ga", 0.6667, 0.8333, 0.5085], ["Ga", 0.5, 0.0, 0.5085], ["Ga", 0.6667, 0.3333, 0.5085], ["Ga", 0.8333, 0.6667, 0.5085], ["Ga", 0.8333, 0.1667, 0.5085], ["N", 0.1667, 0.6667, 0.4942], ["N", 0.3333, 1.0, 0.4942], ["N", 0.1667, 0.1667, 0.4942], ["N", 0.3333, 0.5, 0.4942], ["N", 0.5, 0.8333, 0.4942], ["N", 0.5, 0.3333, 0.4942], ["N", 0.6667, 0.6667, 0.4942], ["N", 0.8333, 1.0, 0.4942], ["N", 0.6667, 0.1667, 0.4942], ["N", 0.8333, 0.5, 0.4942], ["N", 0.0, 0.8333, 0.4942], ["N", 1.0, 0.3333, 0.4942], ["Ga", 0.1667, 0.6667, 0.4507], ["Ga", 0.3333, 1.0, 0.4507], ["Ga", 0.1667, 0.1667, 0.4507], ["Ga", 0.3333, 0.5, 0.4507], ["Ga", 0.5, 0.8333, 0.4507], ["Ga", 0.5, 0.3333, 0.4507], ["Ga", 0.6667, 0.6667, 0.4507], ["Ga", 0.8333, 1.0, 0.4507], ["Ga", 0.6667, 0.1667, 0.4507], ["Ga", 0.8333, 0.5, 0.4507], ["Ga", 0.0, 0.8333, 0.4507], ["Ga", 1.0, 0.3333, 0.4507], ["N", 0.0, 0.5, 0.4365], ["N", 0.1667, 0.8333, 0.4365], ["N", 0.0, 0.0, 0.4365], ["N", 0.1667, 0.3333, 0.4365], ["N", 0.3333, 0.6667, 0.4365], ["N", 0.3333, 0.1667, 0.4365], ["N", 0.5, 0.5, 0.4365], ["N", 0.6667, 0.8333, 0.4365], ["N", 0.5, 0.0, 0.4365], ["N", 0.6667, 0.3333, 0.4365], ["N", 0.8333, 0.6667, 0.4365], ["N", 0.8333, 0.1667, 0.4365], ["Ga", 0.0, 0.5, 0.393], ["Ga", 0.1667, 0.8333, 0.393], ["Ga", 0.0, 0.0, 0.393], ["Ga", 0.1667, 0.3333, 0.393], ["Ga", 0.3333, 0.6667, 0.393], ["Ga", 0.3333, 0.1667, 0.393], ["Ga", 0.5, 0.5, 0.393], ["Ga", 0.6667, 0.8333, 0.393], ["Ga", 0.5, 0.0, 0.393], ["Ga", 0.6667, 0.3333, 0.393], ["Ga", 0.8333, 0.6667, 0.393], ["Ga", 0.8333, 0.1667, 0.393], ["N", 0.1667, 0.6667, 0.3787], ["N", 0.3333, 1.0, 0.3787], ["N", 0.1667, 0.1667, 0.3787], ["N", 0.3333, 0.5, 0.3787], ["N", 0.5, 0.8333, 0.3787], ["N", 0.5, 0.3333, 0.3787], ["N", 0.6667, 0.6667, 0.3787], ["N", 0.8333, 1.0, 0.3787], ["N", 0.6667, 0.1667, 0.3787], ["N", 0.8333, 0.5, 0.3787], ["N", 0.0, 0.8333, 0.3787], ["N", 1.0, 0.3333, 0.3787], ["H", 0.3333, 1.0, 0.356], ["H", 0.1667, 0.1667, 0.356], ["H", 0.3333, 0.5, 0.356], ["H", 0.5, 0.8333, 0.356], ["H", 0.6667, 0.6667, 0.356], ["H", 0.6667, 0.1667, 0.356], ["H", 0.8333, 0.5, 0.356], ["H", 0.0, 0.8333, 0.356], ["H", 1.0, 0.3333, 0.356], ["Ga", 0.0018, 0.5008, 0.9994], ["Ga", 0.1651, 0.8336, 0.0019], ["Ga", 0.003, 0.0034, 0.9971], ["Ga", 0.1684, 0.3358, 0.001], ["Ga", 0.3342, 0.6641, 0.0023], ["Ga", 0.3349, 0.1774, 0.0009], ["Ga", 0.5066, 0.5104, 0.9989], ["Ga", 0.6685, 0.8385, 0.9995], ["Ga", 0.4977, 0.001, 0.0003], ["Ga", 0.6676, 0.3368, 0.9985], ["Ga", 0.8372, 0.6692, 0.9997], ["Ga", 0.8326, 0.1675, 0.0], ["N", 0.167, 0.6666, 0.0148], ["N", 0.3333, 0.0054, 0.0139], ["N", 0.166, 0.1688, 0.0146], ["N", 0.3372, 0.4993, 0.0152], ["N", 0.4996, 0.8357, 0.0143], ["N", 0.5049, 0.3414, 0.0139], ["N", 0.6722, 0.6735, 0.0142], ["N", 0.8355, 0.0026, 0.0137], ["N", 0.6648, 0.1683, 0.0135], ["N", 0.8352, 0.5002, 0.0134], ["N", 0.0003, 0.8374, 0.0144], ["N", 0.9991, 0.335, 0.0144], ["Ga", 0.1663, 0.6662, 0.0581], ["Ga", 0.3336, 0.001, 0.0576], ["Ga", 0.1659, 0.1662, 0.0576], ["Ga", 0.3343, 0.4992, 0.0582], ["Ga", 0.5007, 0.834, 0.0578], ["Ga", 0.5011, 0.3349, 0.0573], ["Ga", 0.6674, 0.6675, 0.0574], ["Ga", 0.8342, 0.0002, 0.0571], ["Ga", 0.6667, 0.1673, 0.0573], ["Ga", 0.8335, 0.4999, 0.0572], ["Ga", 0.9994, 0.8344, 0.0575], ["Ga", 0.9998, 0.3336, 0.0577], ["N", 0.0, 0.5, 0.072], ["N", 0.1667, 0.8333, 0.072], ["N", 0.0, 0.0, 0.072], ["N", 0.1667, 0.3333, 0.072], ["N", 0.3333, 0.6667, 0.072], ["N", 0.3333, 0.1667, 0.072], ["N", 0.5, 0.5, 0.072], ["N", 0.6667, 0.8333, 0.072], ["N", 0.5, 0.0, 0.072], ["N", 0.6667, 0.3333, 0.072], ["N", 0.8333, 0.6667, 0.072], ["N", 0.8333, 0.1667, 0.072], ["Ga", 0.0, 0.5, 0.1155], ["Ga", 0.1667, 0.8333, 0.1155], ["Ga", 0.0, 0.0, 0.1155], ["Ga", 0.1667, 0.3333, 0.1155], ["Ga", 0.3333, 0.6667, 0.1155], ["Ga", 0.3333, 0.1667, 0.1155], ["Ga", 0.5, 0.5, 0.1155], ["Ga", 0.6667, 0.8333, 0.1155], ["Ga", 0.5, 0.0, 0.1155], ["Ga", 0.6667, 0.3333, 0.1155], ["Ga", 0.8333, 0.6667, 0.1155], ["Ga", 0.8333, 0.1667, 0.1155], ["N", 0.1667, 0.6667, 0.1298], ["N", 0.3333, 1.0, 0.1298], ["N", 0.1667, 0.1667, 0.1298], ["N", 0.3333, 0.5, 0.1298], ["N", 0.5, 0.8333, 0.1298], ["N", 0.5, 0.3333, 0.1298], ["N", 0.6667, 0.6667, 0.1298], ["N", 0.8333, 1.0, 0.1298], ["N", 0.6667, 0.1667, 0.1298], ["N", 0.8333, 0.5, 0.1298], ["N", 0.0, 0.8333, 0.1298], ["N", 1.0, 0.3333, 0.1298], ["Ga", 0.1667, 0.6667, 0.1733], ["Ga", 0.3333, 1.0, 0.1733], ["Ga", 0.1667, 0.1667, 0.1733], ["Ga", 0.3333, 0.5, 0.1733], ["Ga", 0.5, 0.8333, 0.1733], ["Ga", 0.5, 0.3333, 0.1733], ["Ga", 0.6667, 0.6667, 0.1733], ["Ga", 0.8333, 1.0, 0.1733], ["Ga", 0.6667, 0.1667, 0.1733], ["Ga", 0.8333, 0.5, 0.1733], ["Ga", 0.0, 0.8333, 0.1733], ["Ga", 1.0, 0.3333, 0.1733], ["N", 0.0, 0.5, 0.1875], ["N", 0.1667, 0.8333, 0.1875], ["N", 0.0, 0.0, 0.1875], ["N", 0.1667, 0.3333, 0.1875], ["N", 0.3333, 0.6667, 0.1875], ["N", 0.3333, 0.1667, 0.1875], ["N", 0.5, 0.5, 0.1875], ["N", 0.6667, 0.8333, 0.1875], ["N", 0.5, 0.0, 0.1875], ["N", 0.6667, 0.3333, 0.1875], ["N", 0.8333, 0.6667, 0.1875], ["N", 0.8333, 0.1667, 0.1875], ["Ga", 0.0, 0.5, 0.231], ["Ga", 0.1667, 0.8333, 0.231], ["Ga", 0.0, 0.0, 0.231], ["Ga", 0.1667, 0.3333, 0.231], ["Ga", 0.3333, 0.6667, 0.231], ["Ga", 0.3333, 0.1667, 0.231], ["Ga", 0.5, 0.5, 0.231], ["Ga", 0.6667, 0.8333, 0.231], ["Ga", 0.5, 0.0, 0.231], ["Ga", 0.6667, 0.3333, 0.231], ["Ga", 0.8333, 0.6667, 0.231], ["Ga", 0.8333, 0.1667, 0.231], ["N", 0.1667, 0.6667, 0.2453], ["N", 0.3333, 1.0, 0.2453], ["N", 0.1667, 0.1667, 0.2453], ["N", 0.3333, 0.5, 0.2453], ["N", 0.5, 0.8333, 0.2453], ["N", 0.5, 0.3333, 0.2453], ["N", 0.6667, 0.6667, 0.2453], ["N", 0.8333, 1.0, 0.2453], ["N", 0.6667, 0.1667, 0.2453], ["N", 0.8333, 0.5, 0.2453], ["N", 0.0, 0.8333, 0.2453], ["N", 1.0, 0.3333, 0.2453], ["H", 0.3333, 1.0, 0.268], ["H", 0.1667, 0.1667, 0.268], ["H", 0.3333, 0.5, 0.268], ["H", 0.5, 0.8333, 0.268], ["H", 0.6667, 0.6667, 0.268], ["H", 0.6667, 0.1667, 0.268], ["H", 0.8333, 0.5, 0.268], ["H", 0.0, 0.8333, 0.268], ["H", 1.0, 0.3333, 0.268], ["O", 0.8113, 0.1598, 0.6643], ["O", 0.8207, 0.6597, 0.6675], ["O", 0.333, 0.9724, 0.7222], ["O", 0.1682, 0.339, 0.663], ["O", 0.9815, 0.5635, 0.8831], ["O", 0.8172, 0.195, 0.8971], ["Tm", 0.6323, 0.4993, 0.6934], ["Tm", 0.6652, 0.1688, 0.9318], ["O", 0.1851, 0.3012, 0.7757], ["Tm", 0.6533, 0.9799, 0.6876], ["O", 0.5242, 0.8571, 0.7303], ["O", 0.0135, 0.0252, 0.957], ["Tm", 0.9879, 0.1744, 0.9336], ["O", 0.4571, 0.4803, 0.7674], ["O", 0.0264, 0.5171, 0.9567], ["O", 0.676, 0.6718, 0.7237], ["O", 0.6198, 0.5269, 0.8982], ["Tm", 0.7201, 0.7152, 0.933], ["O", 0.3668, 0.6808, 0.8563], ["Tm", 0.5889, 0.5064, 0.805], ["Tm", 0.511, 0.6087, 0.8686], ["O", 0.6155, 0.7866, 0.8984], ["O", 0.9997, 0.0488, 0.8378], ["Ti", 0.3621, 0.1047, 0.8715], ["Tm", 0.0359, 0.9584, 0.8767], ["Tm", 0.9794, 0.3713, 0.8719], ["O", 0.483, 0.9934, 0.9578], ["Tm", 0.3057, 0.7503, 0.7526], ["O", 0.6814, 0.8377, 0.6638], ["O", 0.1635, 0.832, 0.9611], ["Ti", 0.5205, 0.6575, 0.7498], ["O", 0.1144, 0.3851, 0.9072], ["O", 0.3994, 0.4589, 0.8307], ["O", 0.9777, 0.7856, 0.8411], ["O", 0.9011, 0.76, 0.9023], ["O", 0.1076, 0.3804, 0.8333], ["O", 0.3255, 0.1557, 0.6655], ["O", 0.8181, 0.0378, 0.7916], ["O", 0.0002, 0.0003, 0.6649], ["Tm", 0.3106, 0.8423, 0.6844], ["Tm", 0.8503, 0.6816, 0.7576], ["Ti", 0.3563, 0.2874, 0.7602], ["O", 0.2721, 0.8948, 0.782], ["O", 0.8906, 0.0082, 0.8981], ["O", 0.6713, 0.1676, 0.7214], ["Tm", 0.4752, 0.8098, 0.9336], ["O", 0.1549, 0.3511, 0.9605], ["Ti", 0.7605, 0.1354, 0.8152], ["O", 0.8234, 0.4932, 0.7225], ["O", 0.2071, 0.9225, 0.8976], ["O", 0.5404, 0.5369, 0.9583], ["O", 0.6891, 0.6654, 0.8416], ["O", 0.178, 0.6722, 0.7132], ["Tm", 0.1632, 0.1736, 0.685], ["Tm", 0.9623, 0.4832, 0.8009], ["O", 0.8241, 0.1693, 0.959], ["Tm", 0.223, 0.7485, 0.8702], ["Tm", 0.2922, 0.5699, 0.8158], ["O", 0.2612, 0.1329, 0.7878], ["Tm", 0.8191, 0.6123, 0.8699], ["O", 0.236, 0.1712, 0.7291], ["O", 0.4791, 0.4859, 0.666], ["O", 0.4873, 0.2132, 0.8449], ["O", 0.1366, 0.8126, 0.6627], ["O", 0.1306, 0.6571, 0.8265], ["O", 0.3433, 0.199, 0.9598], ["Ti", 0.0724, 0.3553, 0.7577], ["O", 0.4424, 0.7137, 0.7814], ["Tm", 0.5116, 0.3641, 0.9339], ["O", 0.7041, 0.0031, 0.8452], ["Tm", 0.4766, 0.1623, 0.6962], ["O", 0.2425, 0.6841, 0.9148], ["O", 0.658, 0.3311, 0.9568], ["O", 0.8333, 0.3086, 0.8325], ["Tm", 0.165, 0.9691, 0.7499], ["O", 0.0327, 0.6787, 0.7772], ["Ti", 0.1079, 0.8039, 0.8085], ["O", 0.6639, 0.3311, 0.6691], ["O", 0.9971, 0.8762, 0.7851], ["O", 0.2826, 0.9443, 0.8415], ["O", 0.6203, 0.1136, 0.7891], ["O", 0.5661, 0.986, 0.903], ["Tm", 0.7002, 0.0241, 0.7524], ["O", 0.7736, 0.4945, 0.7883], ["Tm", 0.9907, 0.657, 0.6929], ["Tm", 0.0199, 0.6883, 0.9311], ["O", 0.5095, 0.2925, 0.7829], ["O", 0.8152, 0.9999, 0.7183], ["O", 0.6963, 0.7093, 0.7815], ["O", 0.0033, 0.4946, 0.6665], ["O", 0.1534, 0.5296, 0.7737], ["Tm", 0.3078, 0.0143, 0.9395], ["O", 0.5182, 0.3273, 0.7269], ["O", 0.853, 0.6669, 0.959], ["O", 0.6531, 0.8364, 0.9586], ["O", 0.8901, 0.3011, 0.7709], ["O", 0.9897, 0.8198, 0.722], ["Tm", 0.1826, 0.2341, 0.8258], ["O", 0.3414, 0.6901, 0.6626], ["O", 0.0483, 0.3462, 0.7177], ["O", 0.3656, 0.5796, 0.7272], ["O", 0.4654, 0.1724, 0.9077], ["Ti", 0.1751, 0.5109, 0.9391], ["Tm", 0.4212, 0.0899, 0.8056], ["Tm", 0.2256, 0.5171, 0.6904], ["O", 0.3353, 0.636, 0.9617], ["Tm", 0.6836, 0.3235, 0.7559], ["O", 0.4963, 0.0106, 0.6649], ["Tm", 0.8515, 0.3224, 0.6933], ["Tm", 0.8408, 0.8717, 0.8145], ["O", 0.2364, 0.164, 0.8698], ["Tm", 0.8404, 0.8486, 0.6934], ["Ti", 0.7209, 0.9924, 0.8857]]}, "structure_after_r2scan": {"lattice_angstrom": [[9.567, 5.524, 0.0], [-9.567, 5.524, 0.0], [0.0, 0.0, 44.965]], "sites_fractional": [["Ga", 0.9961, 0.4954, 0.6244], ["Ga", 0.1566, 0.8286, 0.6218], ["Ga", 0.9958, 0.9972, 0.6233], ["Ga", 0.164, 0.3322, 0.6213], ["Ga", 0.3339, 0.6696, 0.6205], ["Ga", 0.3269, 0.1647, 0.6251], ["Ga", 0.491, 0.4973, 0.6264], ["Ga", 0.6656, 0.8307, 0.6239], ["Ga", 0.4989, 0.003, 0.6226], ["Ga", 0.6598, 0.3309, 0.6267], ["Ga", 0.8281, 0.663, 0.6253], ["Ga", 0.8313, 0.1658, 0.6232], ["N", 0.1615, 0.6628, 0.609], ["N", 0.3282, 0.9978, 0.6101], ["N", 0.1629, 0.1634, 0.6091], ["N", 0.3316, 0.5006, 0.6088], ["N", 0.5029, 0.8382, 0.6089], ["N", 0.4942, 0.332, 0.611], ["N", 0.6611, 0.6614, 0.6108], ["N", 0.8306, 0.999, 0.6093], ["N", 0.6646, 0.1693, 0.6099], ["N", 0.8283, 0.4967, 0.6111], ["N", 0.991, 0.8287, 0.6091], ["N", 0.9963, 0.3317, 0.609], ["Ga", 0.1653, 0.6655, 0.5659], ["Ga", 0.3328, 0.0003, 0.5664], ["Ga", 0.1665, 0.1658, 0.5661], ["Ga", 0.3341, 0.4999, 0.5658], ["Ga", 0.5015, 0.8347, 0.5658], ["Ga", 0.4995, 0.3335, 0.5673], ["Ga", 0.6658, 0.6655, 0.567], ["Ga", 0.8331, 1.0, 0.5662], ["Ga", 0.6667, 0.168, 0.5665], ["Ga", 0.8322, 0.4994, 0.5672], ["Ga", 0.9979, 0.8324, 0.566], ["Ga", 0.9993, 0.3334, 0.5659], ["N", 0.0, 0.5, 0.552], ["N", 0.1667, 0.8333, 0.552], ["N", 0.0, 0.0, 0.552], ["N", 0.1667, 0.3333, 0.552], ["N", 0.3333, 0.6667, 0.552], ["N", 0.3333, 0.1667, 0.552], ["N", 0.5, 0.5, 0.552], ["N", 0.6667, 0.8333, 0.552], ["N", 0.5, 0.0, 0.552], ["N", 0.6667, 0.3333, 0.552], ["N", 0.8333, 0.6667, 0.552], ["N", 0.8333, 0.1667, 0.552], ["Ga", 0.0, 0.5, 0.5085], ["Ga", 0.1667, 0.8333, 0.5085], ["Ga", 0.0, 0.0, 0.5085], ["Ga", 0.1667, 0.3333, 0.5085], ["Ga", 0.3333, 0.6667, 0.5085], ["Ga", 0.3333, 0.1667, 0.5085], ["Ga", 0.5, 0.5, 0.5085], ["Ga", 0.6667, 0.8333, 0.5085], ["Ga", 0.5, 0.0, 0.5085], ["Ga", 0.6667, 0.3333, 0.5085], ["Ga", 0.8333, 0.6667, 0.5085], ["Ga", 0.8333, 0.1667, 0.5085], ["N", 0.1667, 0.6667, 0.4942], ["N", 0.3333, 1.0, 0.4942], ["N", 0.1667, 0.1667, 0.4942], ["N", 0.3333, 0.5, 0.4942], ["N", 0.5, 0.8333, 0.4942], ["N", 0.5, 0.3333, 0.4942], ["N", 0.6667, 0.6667, 0.4942], ["N", 0.8333, 1.0, 0.4942], ["N", 0.6667, 0.1667, 0.4942], ["N", 0.8333, 0.5, 0.4942], ["N", 0.0, 0.8333, 0.4942], ["N", 1.0, 0.3333, 0.4942], ["Ga", 0.1667, 0.6667, 0.4507], ["Ga", 0.3333, 1.0, 0.4507], ["Ga", 0.1667, 0.1667, 0.4507], ["Ga", 0.3333, 0.5, 0.4507], ["Ga", 0.5, 0.8333, 0.4507], ["Ga", 0.5, 0.3333, 0.4507], ["Ga", 0.6667, 0.6667, 0.4507], ["Ga", 0.8333, 1.0, 0.4507], ["Ga", 0.6667, 0.1667, 0.4507], ["Ga", 0.8333, 0.5, 0.4507], ["Ga", 0.0, 0.8333, 0.4507], ["Ga", 1.0, 0.3333, 0.4507], ["N", 0.0, 0.5, 0.4365], ["N", 0.1667, 0.8333, 0.4365], ["N", 0.0, 0.0, 0.4365], ["N", 0.1667, 0.3333, 0.4365], ["N", 0.3333, 0.6667, 0.4365], ["N", 0.3333, 0.1667, 0.4365], ["N", 0.5, 0.5, 0.4365], ["N", 0.6667, 0.8333, 0.4365], ["N", 0.5, 0.0, 0.4365], ["N", 0.6667, 0.3333, 0.4365], ["N", 0.8333, 0.6667, 0.4365], ["N", 0.8333, 0.1667, 0.4365], ["Ga", 0.0, 0.5, 0.393], ["Ga", 0.1667, 0.8333, 0.393], ["Ga", 0.0, 0.0, 0.393], ["Ga", 0.1667, 0.3333, 0.393], ["Ga", 0.3333, 0.6667, 0.393], ["Ga", 0.3333, 0.1667, 0.393], ["Ga", 0.5, 0.5, 0.393], ["Ga", 0.6667, 0.8333, 0.393], ["Ga", 0.5, 0.0, 0.393], ["Ga", 0.6667, 0.3333, 0.393], ["Ga", 0.8333, 0.6667, 0.393], ["Ga", 0.8333, 0.1667, 0.393], ["N", 0.1667, 0.6667, 0.3787], ["N", 0.3333, 1.0, 0.3787], ["N", 0.1667, 0.1667, 0.3787], ["N", 0.3333, 0.5, 0.3787], ["N", 0.5, 0.8333, 0.3787], ["N", 0.5, 0.3333, 0.3787], ["N", 0.6667, 0.6667, 0.3787], ["N", 0.8333, 1.0, 0.3787], ["N", 0.6667, 0.1667, 0.3787], ["N", 0.8333, 0.5, 0.3787], ["N", 0.0, 0.8333, 0.3787], ["N", 1.0, 0.3333, 0.3787], ["H", 0.3333, 1.0, 0.356], ["H", 0.1667, 0.1667, 0.356], ["H", 0.3333, 0.5, 0.356], ["H", 0.5, 0.8333, 0.356], ["H", 0.6667, 0.6667, 0.356], ["H", 0.6667, 0.1667, 0.356], ["H", 0.8333, 0.5, 0.356], ["H", 0.0, 0.8333, 0.356], ["H", 1.0, 0.3333, 0.356], ["Ga", 0.0054, 0.5009, 0.9993], ["Ga", 0.1691, 0.8338, 0.0023], ["Ga", 0.0054, 0.0021, 0.9979], ["Ga", 0.1712, 0.3354, 0.0015], ["Ga", 0.3362, 0.6629, 0.0027], ["Ga", 0.3369, 0.1756, 0.0005], ["Ga", 0.5103, 0.5105, 0.9992], ["Ga", 0.6724, 0.8378, 0.9999], ["Ga", 0.5013, 0.0004, 0.0003], ["Ga", 0.6711, 0.3355, 0.999], ["Ga", 0.8423, 0.6688, 0.9999], ["Ga", 0.8367, 0.1673, 0.0004], ["N", 0.1697, 0.6659, 0.0149], ["N", 0.3375, 0.0058, 0.014], ["N", 0.1692, 0.1685, 0.0147], ["N", 0.3404, 0.4989, 0.0155], ["N", 0.5024, 0.8347, 0.0142], ["N", 0.5072, 0.3403, 0.0137], ["N", 0.6765, 0.6731, 0.0143], ["N", 0.8384, 0.0024, 0.0142], ["N", 0.6683, 0.1674, 0.0137], ["N", 0.8386, 0.4994, 0.0135], ["N", 0.0042, 0.8368, 0.0147], ["N", 0.0024, 0.3354, 0.0145], ["Ga", 0.1664, 0.666, 0.0581], ["Ga", 0.3342, 0.0013, 0.0576], ["Ga", 0.1664, 0.1662, 0.0576], ["Ga", 0.3345, 0.4991, 0.0583], ["Ga", 0.5009, 0.8339, 0.0578], ["Ga", 0.5012, 0.3347, 0.0572], ["Ga", 0.668, 0.6676, 0.0574], ["Ga", 0.8344, 0.0001, 0.0573], ["Ga", 0.6669, 0.1671, 0.0574], ["Ga", 0.834, 0.4998, 0.0573], ["Ga", 0.9998, 0.8343, 0.0577], ["Ga", 0.0001, 0.3338, 0.0577], ["N", 0.0, 0.5, 0.072], ["N", 0.1667, 0.8333, 0.072], ["N", 0.0, 0.0, 0.072], ["N", 0.1667, 0.3333, 0.072], ["N", 0.3333, 0.6667, 0.072], ["N", 0.3333, 0.1667, 0.072], ["N", 0.5, 0.5, 0.072], ["N", 0.6667, 0.8333, 0.072], ["N", 0.5, 0.0, 0.072], ["N", 0.6667, 0.3333, 0.072], ["N", 0.8333, 0.6667, 0.072], ["N", 0.8333, 0.1667, 0.072], ["Ga", 0.0, 0.5, 0.1155], ["Ga", 0.1667, 0.8333, 0.1155], ["Ga", 0.0, 0.0, 0.1155], ["Ga", 0.1667, 0.3333, 0.1155], ["Ga", 0.3333, 0.6667, 0.1155], ["Ga", 0.3333, 0.1667, 0.1155], ["Ga", 0.5, 0.5, 0.1155], ["Ga", 0.6667, 0.8333, 0.1155], ["Ga", 0.5, 0.0, 0.1155], ["Ga", 0.6667, 0.3333, 0.1155], ["Ga", 0.8333, 0.6667, 0.1155], ["Ga", 0.8333, 0.1667, 0.1155], ["N", 0.1667, 0.6667, 0.1298], ["N", 0.3333, 1.0, 0.1298], ["N", 0.1667, 0.1667, 0.1298], ["N", 0.3333, 0.5, 0.1298], ["N", 0.5, 0.8333, 0.1298], ["N", 0.5, 0.3333, 0.1298], ["N", 0.6667, 0.6667, 0.1298], ["N", 0.8333, 1.0, 0.1298], ["N", 0.6667, 0.1667, 0.1298], ["N", 0.8333, 0.5, 0.1298], ["N", 0.0, 0.8333, 0.1298], ["N", 1.0, 0.3333, 0.1298], ["Ga", 0.1667, 0.6667, 0.1733], ["Ga", 0.3333, 1.0, 0.1733], ["Ga", 0.1667, 0.1667, 0.1733], ["Ga", 0.3333, 0.5, 0.1733], ["Ga", 0.5, 0.8333, 0.1733], ["Ga", 0.5, 0.3333, 0.1733], ["Ga", 0.6667, 0.6667, 0.1733], ["Ga", 0.8333, 1.0, 0.1733], ["Ga", 0.6667, 0.1667, 0.1733], ["Ga", 0.8333, 0.5, 0.1733], ["Ga", 0.0, 0.8333, 0.1733], ["Ga", 1.0, 0.3333, 0.1733], ["N", 0.0, 0.5, 0.1875], ["N", 0.1667, 0.8333, 0.1875], ["N", 0.0, 0.0, 0.1875], ["N", 0.1667, 0.3333, 0.1875], ["N", 0.3333, 0.6667, 0.1875], ["N", 0.3333, 0.1667, 0.1875], ["N", 0.5, 0.5, 0.1875], ["N", 0.6667, 0.8333, 0.1875], ["N", 0.5, 0.0, 0.1875], ["N", 0.6667, 0.3333, 0.1875], ["N", 0.8333, 0.6667, 0.1875], ["N", 0.8333, 0.1667, 0.1875], ["Ga", 0.0, 0.5, 0.231], ["Ga", 0.1667, 0.8333, 0.231], ["Ga", 0.0, 0.0, 0.231], ["Ga", 0.1667, 0.3333, 0.231], ["Ga", 0.3333, 0.6667, 0.231], ["Ga", 0.3333, 0.1667, 0.231], ["Ga", 0.5, 0.5, 0.231], ["Ga", 0.6667, 0.8333, 0.231], ["Ga", 0.5, 0.0, 0.231], ["Ga", 0.6667, 0.3333, 0.231], ["Ga", 0.8333, 0.6667, 0.231], ["Ga", 0.8333, 0.1667, 0.231], ["N", 0.1667, 0.6667, 0.2453], ["N", 0.3333, 1.0, 0.2453], ["N", 0.1667, 0.1667, 0.2453], ["N", 0.3333, 0.5, 0.2453], ["N", 0.5, 0.8333, 0.2453], ["N", 0.5, 0.3333, 0.2453], ["N", 0.6667, 0.6667, 0.2453], ["N", 0.8333, 1.0, 0.2453], ["N", 0.6667, 0.1667, 0.2453], ["N", 0.8333, 0.5, 0.2453], ["N", 0.0, 0.8333, 0.2453], ["N", 1.0, 0.3333, 0.2453], ["H", 0.3333, 1.0, 0.268], ["H", 0.1667, 0.1667, 0.268], ["H", 0.3333, 0.5, 0.268], ["H", 0.5, 0.8333, 0.268], ["H", 0.6667, 0.6667, 0.268], ["H", 0.6667, 0.1667, 0.268], ["H", 0.8333, 0.5, 0.268], ["H", 0.0, 0.8333, 0.268], ["H", 1.0, 0.3333, 0.268], ["O", 0.8218, 0.1636, 0.6642], ["O", 0.8231, 0.6554, 0.6678], ["O", 0.3409, 0.9553, 0.7233], ["O", 0.17, 0.3333, 0.6617], ["O", 0.987, 0.5477, 0.8835], ["O", 0.8302, 0.1849, 0.8972], ["Tm", 0.6355, 0.4949, 0.6928], ["Tm", 0.6764, 0.1656, 0.9316], ["O", 0.1965, 0.2892, 0.775], ["Tm", 0.6582, 0.987, 0.688], ["O", 0.556, 0.8702, 0.731], ["O", 0.0134, 0.0172, 0.9578], ["Tm", 0.994, 0.1689, 0.9339], ["O", 0.4665, 0.4647, 0.7704], ["O", 0.0359, 0.5168, 0.9567], ["O", 0.6903, 0.6681, 0.7253], ["O", 0.6281, 0.5187, 0.8991], ["Tm", 0.732, 0.7134, 0.9339], ["O", 0.3787, 0.6745, 0.8566], ["Tm", 0.5912, 0.4676, 0.8085], ["Tm", 0.5208, 0.5988, 0.8692], ["O", 0.6207, 0.7758, 0.8997], ["O", 0.0099, 0.0386, 0.8382], ["Ti", 0.4014, 0.1326, 0.869], ["Tm", 0.0485, 0.9481, 0.8774], ["Tm", 0.9908, 0.3602, 0.8719], ["O", 0.4929, 0.9921, 0.9578], ["Tm", 0.3361, 0.7507, 0.75], ["O", 0.6842, 0.8383, 0.6647], ["O", 0.1782, 0.8324, 0.9618], ["Ti", 0.5441, 0.6483, 0.7553], ["O", 0.1259, 0.378, 0.907], ["O", 0.4037, 0.4466, 0.8322], ["O", 0.9927, 0.7773, 0.8414], ["O", 0.9048, 0.7497, 0.9021], ["O", 0.1149, 0.3742, 0.8311], ["O", 0.3089, 0.1545, 0.6664], ["O", 0.8333, 0.0251, 0.7926], ["O", 0.9978, 0.9913, 0.6641], ["Tm", 0.3104, 0.8323, 0.6832], ["Tm", 0.8535, 0.6631, 0.7574], ["Ti", 0.3687, 0.2744, 0.7597], ["O", 0.2732, 0.8758, 0.7838], ["O", 0.8983, 0.9945, 0.8993], ["O", 0.6927, 0.169, 0.7202], ["Tm", 0.4813, 0.8039, 0.9342], ["O", 0.1589, 0.3463, 0.9609], ["Ti", 0.7587, 0.0983, 0.8179], ["O", 0.8301, 0.4886, 0.7224], ["O", 0.1936, 0.8922, 0.9004], ["O", 0.5494, 0.5363, 0.9588], ["O", 0.6967, 0.6452, 0.842], ["O", 0.1936, 0.6583, 0.7119], ["Tm", 0.1369, 0.1655, 0.6884], ["Tm", 0.9736, 0.4545, 0.8008], ["O", 0.8325, 0.1678, 0.9594], ["Tm", 0.2396, 0.7484, 0.8702], ["Tm", 0.3067, 0.566, 0.8161], ["O", 0.2695, 0.1196, 0.7879], ["Tm", 0.8279, 0.5987, 0.8708], ["O", 0.2533, 0.1581, 0.7279], ["O", 0.4734, 0.4983, 0.6678], ["O", 0.5091, 0.2485, 0.84], ["O", 0.1352, 0.804, 0.6623], ["O", 0.1394, 0.6445, 0.8268], ["O", 0.3474, 0.1922, 0.9592], ["Ti", 0.1074, 0.362, 0.7552], ["O", 0.4644, 0.7148, 0.7828], ["Tm", 0.5191, 0.3616, 0.935], ["O", 0.7078, 0.9605, 0.8462], ["Tm", 0.4609, 0.1574, 0.6954], ["O", 0.254, 0.6772, 0.9143], ["O", 0.6641, 0.3256, 0.9573], ["O", 0.8416, 0.2759, 0.8317], ["Tm", 0.1725, 0.9566, 0.7498], ["O", 0.0293, 0.6485, 0.7765], ["Ti", 0.1021, 0.773, 0.8056], ["O", 0.6341, 0.3239, 0.6678], ["O", 0.9998, 0.8546, 0.7845], ["O", 0.3483, 0.9671, 0.8478], ["O", 0.6309, 0.0925, 0.7902], ["O", 0.5775, 0.9799, 0.9035], ["Tm", 0.7368, 0.0366, 0.752], ["O", 0.7803, 0.4679, 0.7898], ["Tm", 0.9957, 0.6457, 0.6931], ["Tm", 0.0365, 0.6928, 0.9305], ["O", 0.5173, 0.2684, 0.7801], ["O", 0.8536, 0.0243, 0.7156], ["O", 0.7023, 0.6847, 0.7837], ["O", 0.9844, 0.4798, 0.6657], ["O", 0.1773, 0.5288, 0.7736], ["Tm", 0.3177, 0.0097, 0.9383], ["O", 0.5273, 0.3275, 0.7263], ["O", 0.8674, 0.6682, 0.9595], ["O", 0.6602, 0.8335, 0.959], ["O", 0.9168, 0.2997, 0.7632], ["O", 0.9949, 0.8107, 0.7223], ["Tm", 0.1902, 0.2244, 0.8251], ["O", 0.354, 0.6913, 0.6609], ["O", 0.1009, 0.3404, 0.7148], ["O", 0.3924, 0.5834, 0.7302], ["O", 0.4849, 0.1753, 0.9067], ["Ti", 0.1819, 0.506, 0.9394], ["Tm", 0.4325, 0.0762, 0.8051], ["Tm", 0.2949, 0.5195, 0.6881], ["O", 0.3394, 0.631, 0.9624], ["Tm", 0.6955, 0.3169, 0.7531], ["O", 0.4973, 0.0107, 0.6651], ["Tm", 0.8968, 0.3146, 0.6968], ["Tm", 0.8492, 0.8529, 0.8162], ["O", 0.2505, 0.1555, 0.869], ["Tm", 0.8429, 0.8425, 0.6939], ["Ti", 0.7285, 0.9748, 0.8871]]}, "definitions": "The barrier for holes is the channel's valence edge less the insulator's, and that for electrons is the insulator's conduction edge less the channel's. By our own rule, the glass's valence edge passes over one filled level for every 20 anions, which in oxides usually puts it 0.2 to 0.7 eV under the highest, and with nitrogen can put it further. Its conduction edge passes over up to as many empty levels that are spread over fewer than ten atoms.", "run_times": ["r²SCAN and HSE06 on the channel's crystal in our DFT code (4 atoms): 11 s on 16 vCPUs (Intel Xeon).", "melt, quench and vibrations of the glass with PET-MAD, 6 runs (104 atoms): 790 to 1,657 s each on 4 vCPUs (AMD EPYC, Intel Xeon).", "r²SCAN relaxation of the glass in our DFT code, 6 runs (104 atoms): 150 to 540 s each on 16 vCPUs (AMD EPYC, Intel Xeon).", "levels of the glass in our DFT code, once with HSE06 and twice with dielectric-dependent PBE0, 6 runs (104 atoms): 313 to 542 s each on 16 vCPUs (AMD EPYC, Intel Xeon).", "melt and quench of the insulator on the channel with PET-MAD, 10 runs (281 atoms): 773 to 3,051 s each on 16 vCPUs (AMD EPYC, Intel Xeon).", "r²SCAN relaxation of the stack in our DFT code, 10 runs (371 atoms): 393 to 1,721 s each on 16 vCPUs (AMD EPYC, Intel Xeon)."]}